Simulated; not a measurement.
{"formula": "LiCoO2", "space_group": "R-3m", "property": "the gap's shift by zero-point motion and by warming, and its slope", "method": {"name": "the gap with temperature, starting from the crystal as relaxed in r²SCAN+U (U = 2.3 eV on Co)", "program": "VASP 6.6.1; our DFT code; the learned potential PET-OMAD; the learned potential PET-MAD", "settings": {"functional": "r2SCAN"}, "run_in": "r²SCAN", "by_quantity": ["band gap: r²SCAN+U's gap plus its shift to 300 K, by r²SCAN's harmonic phonons, and in part a learned potential's expansion of a structure that it relaxed and DFT didn't", "slope of the gap with temperature, zero-point shift of the gap: r²SCAN's harmonic phonons, and in part a learned potential's expansion of a structure that it relaxed and DFT didn't"], "in_general": "Second-order perturbation theory (Allen, Heine and Cardona, non-adiabatic) shifts the ground state's band edges by PBEsol's or r²SCAN's harmonic phonons, corrected for long polar waves. Thermal expansion comes from a learned potential, which relaxes the crystal itself, and its effect from the ground state's method. Anharmonicity, spin–orbit coupling and excitons are omitted. PBE's zero-point shifts mostly lie within 25% of measured ones (Miglio and others, 2020), and slopes are usually too gentle. A run that names no functional takes r²SCAN where the tool allows that for the crystal, and otherwise PBEsol. In our tests on 15 crystals, r²SCAN's zero-point shifts were 40% over measured ones at the median. PBEsol's shifts are ABINIT's or Quantum ESPRESSO 7.5's, with our own pseudopotentials. r²SCAN's are VASP's, from displaced supercells. Our scripts join the sums and work out α, the expansion, supercells' force constants and, outside ABINIT, the longest waves."}, "caution": "Some of these results are doubtful; see the notes after them.", "structure": {"cell": {"a": 2.807, "c": 14.002}, "sites": [["Li", "3a", 0, 0, 0], ["Co", "3b", 0, 0, 0.5], ["O", "6c", 0, 0, 0.2398]], "relaxed_in": "r²SCAN+U (U = 2.3 eV on Co)", "starting_structure": "a measured one from the Crystallography Open Database"}, "values": {"zero-point_shift_of_the_gap_with_r²SCAN's_phonons_in_meV": -434, "shift_of_the_gap_at_300_K_from_the_static_crystal's_with_r²SCAN's_phonons_in_meV": -494, "change_of_the_gap_with_temperature_near_300_K_with_r²SCAN's_phonons_in_meV/K": -0.486, "change_of_the_gap_with_temperature_near_300_K_at_a_fixed_lattice_with_r²SCAN's_phonons_in_meV/K": -0.438, "zero-point_shift_of_the_gap_at_a_fixed_lattice_with_r²SCAN's_phonons_in_meV": -415, "shift_of_the_gap_at_300_K_at_a_fixed_lattice_with_r²SCAN's_phonons_in_meV": -469, "band_gap_at_300_K_with_r²SCAN's_phonons_in_eV": 2.37, "Fröhlich_coupling_α_of_the_more_strongly_coupled_carrier_with_r²SCAN's_phonons": 2.9}, "notes_on_the_results": {"notes": ["The gap with temperature, by the non-adiabatic theory of Allen, Heine and Cardona in VASP, with r²SCAN's electrons and harmonic phonons in the ground state's own cell. Between the ground state's band edges this calculation has a gap of 1.85 eV.", "At a fixed lattice, zero-point motion moves the valence edge (at a point near k = (0.16, 0.01, 1.37)) by +215 meV and the conduction edge (at a point near k = (0.27, 0, 1.14)) by −201, and so the gap by −415. At 300 K these are +235, −234 and −469 meV.", "For comparison, the long-range field of polar phonons alone would bind a hole by 208 meV (α = 2.9, with ⟨√m⟩² = 5.2 electron masses), and an electron by 125 meV (α = 1.7, with ⟨√m⟩² = 1.8 electron masses). That is Fröhlich's αħω, with ε∞ = 6.0, ε₀ = 12.7 and a mean polar phonon of 73 meV. The Born charges and ε∞ are by perturbation theory in our DFT code, with r²SCAN.", "The phonons' mean energy is 54 meV. The atoms' root mean square displacements along one axis at 0 and 300 K are, in pm: Li 8.4 and 10.5; O 4.8 and 6.2; Co 3.2 and 4.9.", "The thermal expansion is by the quasi-harmonic approximation to first order, in the learned potential PET-OMAD, on a structure that the potential relaxed and DFT didn't. Put on the ground state's own cell, it changes the volume by +1.44% at 0 K and +2.08% at 300 K, by which temperature it has changed a by +0.53% and c by +1.01%. In r²SCAN+U that moves the gap by −18 and −25 meV, with a slope of −0.048 meV/K near 300 K. A second learned potential, PET-MAD, gives its own expansion, likewise of a structure that it relaxed, by which the gap in r²SCAN+U moves by −18 and −24 meV, with a slope of −0.045 meV/K. Such potentials' expansions are typically 10 to 20% off measurement, and they often err on which axis expands more.", "In all, the gap lies −434 meV from the static crystal's at 0 K, and −494 meV at 300 K. Near 300 K it changes by −0.486 meV/K: −0.438 by vibrations and −0.048 by expansion. With r²SCAN+U's static gap of 2.86 eV, that leaves 2.37 eV at 300 K.", "The phonons were calculated in one supercell, of 128 atoms and with one wave vector for its electrons, and interpolated to a mesh of 36×36×36, with a correction for longer polar waves. Halving that mesh moves the shifts at 0 and 300 K by 11 and 12 meV, and the slope by 0.00 meV/K. This calculation leaves out the ground state's Hubbard correction, without which the levels can come in another order, so a state that is shifted may not be the ground state's edge. The sum's broadening, of 20 meV, makes the polar phonons' part of the slope a tenth or two too steep."], "on_the_method": {"caveats": ["A second learned potential, PET-MAD, gives its own expansion, likewise of a structure that it relaxed, by which the gap in r²SCAN+U moves by −18 and −24 meV, with a slope of −0.045 meV/K. Such potentials' expansions are typically 10 to 20% off measurement, and they often err on which axis expands more."]}}, "run_times": {"this_calculation": ["Our DFT code, r²SCAN single point (4 atoms, 500 k-points): 2 s on 4 vCPUs (AMD EPYC).", "Our DFT code, r²SCAN DFPT permittivity and Born charges with their ground state (4 atoms, 500 k-points, 600-point k-mesh for the field's response in a reduced basis): 2.2 min on 4 vCPUs (Intel Xeon).", "The learned potential PET-OMAD, relaxation, and quasi-harmonic phonons in supercells (4-atom unit cell): 35 s on 4 vCPUs (AMD EPYC).", "Our DFT code, r²SCAN+U single point, 7 runs (4 atoms, 1,323 k-points): 3 to 4 s each on 4 vCPUs (AMD EPYC), summing to 26 s.", "Our DFT code, r²SCAN+U single point with band energies, 8 runs (4 atoms, 1,323 k-points): from 3 s (bands at 73 k-points) to 8 s (bands at 1 k-point) on 4 vCPUs, summing to 34 s.", "The learned potential PET-MAD, relaxation, and quasi-harmonic phonons in supercells (4-atom unit cell): 48 s on 4 vCPUs (AMD EPYC)."]}}